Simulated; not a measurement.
{"property": "formation energy of a vacancy, by several methods", "host": "GeO2", "host_structure": "α-quartz", "defect": "neutral vacancy of O", "charge": 0, "unpaired_electrons": 0, "definition": "The energy to take one atom of O out of the crystal and into half a free O₂ molecule in its triplet, which each method calculates in a box of 11 Å at Γ, with no empirical correction. The vacancy was relaxed from one slightly shaken start, and no other form or spin was sought. The neutral state needn't be the stable one.", "in_every_method": "The structures are r²SCAN's, in fixed supercells on the host's r²SCAN lattice, and the other methods' values are at those. A method shares the doubts of those that it builds on. There is no zero-point, thermal or spin–orbit term, and the two functionals have no added dispersion term. The values are for supercells with no spin polarisation, and a state with opposite moments on two parts of the defect can be lower.", "check_against_measurements": "The measured energies are few and unsure, and were converted to these references. Those of O vacancies are in MgO, SrO, BaO, Cu₂O and ThO₂, where ThO₂'s is of an ionised vacancy, and the methods agree far better with each other than with MgO's, BaO's and ThO₂'s. Those of F centres are in CsCl, CsBr and CsI.", "methods": [{"method": "r²SCAN", "program": "dft", "how": "Plane-wave PAW DFT at 520 eV, in 243 sites. The structures were relaxed with Γ alone, and the value is from single points with one mean-value k-point.", "known_error": "It missed 5 measured O vacancies by 0.98 eV on average (at worst 1.89 too low), and 3 F centres by 0.27.", "formation_energy_eV": 3.33}, {"method": "HSE06", "program": "dft", "how": "r²SCAN's value, plus the change from r²SCAN to HSE06 in self-consistent single points, in 72 sites at 520 eV with 2×2×2 k-points.", "known_error": "It missed 5 measured O vacancies by 1.25 eV on average (at worst 2.31 too low), and 3 F centres by 0.53.", "formation_energy_eV": 3.2}, {"method": "RPA+ on r²SCAN's orbitals", "program": "dft", "how": "r²SCAN's value, plus the change from r²SCAN to exact exchange with random-phase correlation and a local short-range correction, evaluated once on r²SCAN's orbitals. That is for the whole cell of 72 sites at 500 eV, without the cores' correlation, at the one k-point (½, ½, 0).", "known_error": "It missed 5 measured O vacancies by 0.90 eV on average (at worst 1.82 too low), and 3 F centres by 0.13.", "formation_energy_eV": 3.59, "each_run_with_its_scf": ["14.9 minutes on 32 vCPUs, with 20 GiB", "14.4 minutes on 32 vCPUs, with 19 GiB", "0.5 minutes on 32 vCPUs, with 3 GiB"]}, {"method": "RPA+ on HSE06's orbitals", "program": "dft", "how": "HSE06's value, plus the change from HSE06 to exact exchange with random-phase correlation and a local short-range correction, evaluated once on HSE06's orbitals. That is for the whole cell of 72 sites at 500 eV, without the cores' correlation, at the one k-point (½, ½, 0).", "known_error": "It missed 5 measured O vacancies by 0.86 eV on average (at worst 1.76 too low), and 3 F centres by 0.12.", "formation_energy_eV": 3.59, "each_run_with_its_scf": ["16.4 minutes on 32 vCPUs, with 24 GiB", "19.6 minutes on 32 vCPUs, with 23 GiB", "1.1 minutes on 32 vCPUs, with 3 GiB"]}, {"method": "CCSD(T) embedded in RPA+", "program": "dft", "how": "The value in RPA+ on HSE06's orbitals, plus the change when coupled cluster with singles, doubles and perturbative triples replaces it for 44 electrons on and around 3 O and 2 Ge in the perfect crystal, and for the same region with its defect, in the same cell and at the same k-point. It keeps about 8 to 11 virtual natural orbitals for each occupied one, with an MP2 correction for more. The rest of the crystal stays in RPA+. The molecule is wholly in CCSD(T).", "known_error": "It missed 5 measured O vacancies by 0.84 eV on average (at worst 1.71 too low), and 3 F centres by 0.05. More virtual orbitals raised MgO's by 0.03 eV, but a Schottky pair's in NaCl by 0.27. No larger region was tried, and it could move a value by tenths of an eV.", "formation_energy_eV": 3.78, "each_run_with_its_scf_and_rpa": ["32.7 minutes on 32 vCPUs, with 24 GiB", "33.8 minutes on 32 vCPUs, with 23 GiB", "1.1 minutes on 32 vCPUs, with 3 GiB", "3.3 minutes on 32 vCPUs, with 8 GiB"]}], "warnings_in_those_runs": {"correlation_precision": "With these settings, the correlated method runs partly below double precision."}, "structures": {"about": "r²SCAN's places in the smaller cell, in Å, of the atoms near the change, in the perfect crystal and then with each defect. A star marks CCSD(T)'s region.", "unit_cell_ang": [[4.987, 0.0, 0.0], [-2.493, 4.319, 0.0], [0.0, 0.0, 5.676]], "supercell_ang": [[9.974, 0.0, 0.0], [-4.987, 8.637, 0.0], [0.0, 0.0, 11.352]], "atoms": ["O* 0.00 0.00 0.00 → absent", "Ge* 0.15 -1.06 1.38 → 0.24 -0.75 1.19", "Ge* 1.03 1.31 -0.51 → 0.97 1.13 -0.34", "O* -0.47 -2.61 0.87 → -0.39 -2.30 0.68", "O* 0.00 2.62 -1.02 → -0.06 2.43 -0.95", "O -0.70 -0.40 2.76 → -0.69 -0.22 2.60", "O 2.02 0.91 -1.89 → 1.94 0.79 -1.79", "O 2.02 1.71 0.87 → 2.09 1.76 0.87", "O 1.80 -1.30 1.89 → 1.80 -1.23 1.87", "O -0.70 -0.40 -2.91 → -0.72 -0.40 -2.90", "O 2.49 -1.70 -1.02 → 2.49 -1.79 -1.04", "O -2.49 -1.70 -1.02 → -2.55 -1.65 -1.08"]}, "run_times": ["r²SCAN relaxation of the crystal, in the DFT code (9 atoms): 20 s on 16 vCPUs (AMD EPYC).", "r²SCAN relaxation, in the DFT code, 3 runs (2 to 242 atoms): 8 to 47 s each on 16 vCPUs (AMD EPYC).", "r²SCAN single point, in the DFT code, 5 runs (2 to 243 atoms): 11 to 50 s each on 16 vCPUs (AMD EPYC).", "HSE06 single point, in the DFT code, 3 runs (2 to 72 atoms): 15 to 85 s each on 16 vCPUs (AMD EPYC).", "RPA+ single point on r²SCAN's orbitals, in the DFT code, 2 runs (71 to 72 atoms): 864 to 894 s each on 32 vCPUs (AMD EPYC).", "RPA+ single point, in the DFT code, 2 runs (2 atoms): 34 to 67 s each on 32 vCPUs (Intel Xeon).", "RPA+ single point on HSE06's orbitals, in the DFT code, 2 runs (71 to 72 atoms): 988 to 1,179 s each on 32 vCPUs (AMD EPYC).", "CCSD(T) within RPA+ single point on HSE06's orbitals, in the DFT code, 2 runs (71 to 72 atoms): 1,965 to 2,028 s each on 32 vCPUs (AMD EPYC).", "CCSD(T) within RPA+ single point, in the DFT code (2 atoms): 201 s on 32 vCPUs (Intel Xeon)."]}